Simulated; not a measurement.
{"material": "amorphous Sb₁₉Sn₁₁Te₆₄S₆", "family": "selector and phase-change alloys", "design": {"base": "Te", "second": "S", "second_percent": 6, "third": "Sb", "third_percent": 19, "fourth": "Sn", "fourth_percent": 11}, "nominal_atomic_percent": {"S": 6.0, "Sb": 19.0, "Sn": 11.0, "Te": 64.0}, "method": "One cell of this glass, which learned potentials quenched from the melt and DFT then relaxed. One cell's values scatter about the glass's. The melts were cooled under a load, which was chosen to bring six trial glasses near their measured densities. So fast a quench leaves more disorder than a real glass has, and the composition may really crystallise or unmix. VASP then calculated the cells in r²SCAN+rVV10 at one k-point, without spin. A cell counts as relaxed if no force is over 0.15 eV/Å. A learned potential proposes how the ions follow a strain or a field, and directions in which it slides are pinned. That can leave one cell's modulus a fifth too high. The moduli are Voigt's averages, an upper bound. Neighbours are counted within 0.4 Å of the sum of their covalent radii but not across four-membered rings, and their means are over the atoms. The mean bond length averages each kind of bond's median. The formation energy is from the elements' crystals and molecules, whose runs had their own cutoff and k-meshes, with no correction. The electrons' responses are plain r²SCAN's. The spectrum is of independent electrons on a finer mesh, with the empty bands raised by HSE06's shift. Tauc's line is fitted where α is 100,000 to 400,000 per cm. The index is at 1550 nm, from that spectrum alone. The index leaves out the defects' absorption, below the Tauc gap or under 0.25 eV in r²SCAN. A nearly gapless cell's index can be a fifth from the others'.", "check_against_measurements": {"summary": "Against measurements on chalcogenide films and glasses, this method's mean error, and its root-mean-square error in a change, were: density 3% low and 4% (32 cases, and 1 with no value); Young's modulus 14% low and 20% (32 cases); index 7% high and 11% (18 cases); dielectric constant κ 4% high and 24% (8 cases, and 2 with no value); Tauc gap 22% low and 29% (27 cases). Over amorphous materials of all sorts, they were 1% high and 2% for 50 bond lengths, and 1% high and 13% for 53 coordination numbers. Between like materials the Tauc gap did no better than predicting no change. There were too few cases to judge dielectric constant κ. No formation energy or thermal conductivity was compared.", "properties": {"density": {"bar": "met", "least_change_taken_as_resolved": "10%"}, "Young's modulus": {"bar": "missed, with an error in a change of 20%, against a bar of 13% and 44% for predicting no change", "least_change_taken_as_resolved": "22%"}, "refractive index": {"bar": "missed, with an error in a change of 11%, against a bar of 3.5% and 22% for predicting no change", "least_change_taken_as_resolved": "13%"}, "mean bond length": {"bar": "missed, with an error in a change of 2.7% among films, against a bar of 2% and 22% for predicting no change", "least_change_taken_as_resolved": "4%"}, "mean coordination number": {"bar": "missed, with an error in a change of 13% (15% among films), against a bar of 10% and 69% for predicting no change", "least_change_taken_as_resolved": "17%"}}, "failed": {"Tauc gap, between like materials": "an error in a change of 29%, against a bar of 9% and 24% for predicting no change"}}, "atoms_in_the_cell": {"S": 6, "Sb": 20, "Sn": 11, "Te": 66}, "density_g_per_cm3": 5.827, "youngs_modulus_gpa": 24.327, "mean_coordination": 2.893, "mean_bond_length_angstrom": 2.897, "formation_energy_ev_per_atom": -0.028, "bulk_modulus_gpa": 19.97, "shear_modulus_gpa": 9.379, "failures": [], "structure_from_the_learned_potential": {"cubic_cell_side_angstrom": 15.04, "positions_angstrom": {"S": [[2.041, 14.622, 13.395], [11.221, 10.631, 12.192], [12.009, 6.539, 11.234], [14.102, 4.488, 6.671], [9.052, 2.627, 2.435], [2.278, 6.138, 8.044]], "Sb": [[6.076, 9.923, 4.609], [11.502, 8.715, 9.989], [10.215, 13.832, 8.95], [9.256, 12.01, 3.106], [8.797, 10.652, 11.97], [8.209, 3.59, 0.19], [6.209, 6.321, 10.039], [4.526, 5.685, 6.289], [0.273, 7.941, 0.406], [5.853, 2.363, 11.892], [9.602, 0.244, 1.621], [14.62, 12.75, 6.974], [6.375, 7.108, 14.596], [2.981, 8.57, 8.858], [2.78, 14.817, 7.863], [2.092, 1.279, 11.517], [9.768, 3.907, 11.114], [0.837, 6.06, 6.084], [12.626, 11.139, 0.945], [3.193, 12.669, 11.662]], "Sn": [[9.171, 7.915, 2.619], [6.943, 2.011, 3.939], [13.853, 1.001, 9.717], [13.773, 11.709, 4.334], [15.024, 1.829, 5.841], [2.627, 5.274, 2.59], [3.911, 0.465, 14.82], [13.104, 5.279, 8.917], [7.466, 3.19, 7.821], [14.385, 7.193, 12.019], [13.043, 11.994, 10.832]], "Te": [[8.363, 1.578, 10.314], [13.437, 13.959, 2.626], [9.219, 7.905, 14.413], [3.245, 6.375, 14.941], [12.371, 5.926, 2.174], [7.26, 10.105, 2.032], [14.348, 12.307, 13.477], [4.603, 9.337, 12.559], [11.758, 7.287, 7.473], [5.523, 12.147, 13.443], [13.849, 2.801, 3.143], [10.444, 5.412, 14.749], [4.06, 8.876, 0.692], [12.674, 8.6, 14.641], [1.32, 10.491, 12.922], [5.576, 8.058, 7.659], [4.458, 12.231, 4.201], [8.687, 8.796, 9.869], [8.01, 12.885, 10.459], [8.889, 1.207, 6.188], [11.654, 9.981, 3.531], [11.603, 2.949, 8.984], [0.909, 3.411, 0.961], [4.913, 3.395, 1.985], [4.056, 12.6, 0.708], [6.734, 14.261, 7.001], [4.796, 10.766, 10.022], [4.597, 15.026, 10.446], [8.378, 10.995, 6.02], [14.413, 5.311, 14.595], [0.961, 13.111, 1.403], [10.83, 14.527, 4.12], [11.706, 14.536, 11.246], [11.524, 2.727, 4.83], [0.826, 10.633, 2.636], [14.497, 8.844, 7.188], [3.342, 3.12, 13.338], [7.162, 14.145, 2.551], [1.935, 10.193, 6.553], [1.45, 2.278, 8.365], [2.396, 3.681, 5.052], [0.69, 13.53, 9.856], [8.882, 5.469, 8.769], [10.9, 5.454, 4.412], [14.36, 2.577, 12.294], [8.705, 8.243, 5.67], [11.695, 11.495, 8.196], [0.338, 4.878, 10.517], [15.023, 9.397, 10.018], [15.011, 7.079, 3.1], [3.124, 1.232, 2.353], [7.166, 4.778, 5.308], [7.188, 4.921, 12.626], [4.952, 3.942, 9.067], [6.956, 5.928, 2.052], [9.903, 1.799, 13.636], [4.542, 12.172, 6.989], [4.883, 1.16, 6.254], [1.436, 14.251, 5.311], [3.528, 6.879, 11.394], [12.1, 2.228, 0.659], [6.651, 0.707, 14.149], [12.879, 0.001, 6.994], [10.099, 12.23, 0.268], [13.84, 0.567, 14.393], [3.756, 7.468, 4.135]]}}, "structure_relaxed_by_dft": {"cubic_cell_side_angstrom": 15.213, "positions_angstrom": {"S": [[2.226, 14.727, 13.37], [11.338, 10.972, 12.43], [12.384, 6.539, 11.469], [14.267, 4.632, 6.85], [9.135, 2.676, 2.463], [2.366, 6.129, 8.054]], "Sb": [[6.076, 10.079, 4.922], [11.759, 8.665, 10.262], [10.327, 13.934, 8.956], [9.203, 12.301, 3.207], [8.934, 10.797, 12.113], [8.272, 3.717, 0.24], [6.36, 6.266, 10.148], [4.581, 5.628, 6.347], [0.153, 8.069, 0.458], [6.022, 2.272, 11.967], [9.608, 0.353, 1.611], [14.677, 12.996, 6.996], [6.413, 7.182, 14.784], [3.149, 8.5, 8.871], [2.77, 15.04, 7.972], [2.193, 1.238, 11.537], [9.93, 3.981, 11.288], [0.822, 6.14, 6.122], [12.527, 11.28, 0.914], [3.346, 12.74, 11.711]], "Sn": [[9.169, 8.034, 2.875], [6.984, 2.116, 4.065], [14.005, 1.009, 9.815], [13.716, 12.062, 4.371], [15.209, 1.77, 5.903], [2.499, 5.319, 2.659], [4.01, 0.48, 14.867], [13.417, 5.304, 9.177], [7.539, 3.191, 7.915], [14.798, 7.292, 12.196], [13.15, 12.076, 10.95]], "Te": [[8.6, 1.626, 10.4], [13.558, 14.148, 2.469], [9.183, 8.117, 14.751], [3.213, 6.476, 0.064], [12.502, 5.894, 2.131], [7.214, 10.234, 2.333], [14.679, 12.372, 13.63], [4.756, 9.348, 12.708], [12.006, 7.285, 7.792], [5.611, 12.237, 13.592], [13.922, 2.835, 3.536], [10.415, 5.6, 14.826], [4.342, 8.898, 0.791], [12.814, 8.793, 14.685], [1.381, 10.525, 12.886], [5.783, 7.928, 7.725], [4.421, 12.349, 4.529], [8.932, 8.697, 10.203], [8.12, 12.876, 10.351], [8.911, 1.252, 6.284], [11.687, 10.194, 3.496], [11.834, 3.012, 9.135], [1.025, 3.43, 0.862], [4.95, 3.422, 2.051], [4.206, 12.867, 0.644], [6.725, 14.505, 7.024], [5.028, 10.713, 10.214], [4.71, 15.099, 10.432], [8.409, 11.227, 6.223], [14.553, 5.458, 14.789], [0.721, 12.95, 1.179], [10.947, 14.761, 4.047], [11.833, 14.699, 11.246], [11.545, 2.881, 4.882], [0.948, 10.99, 3.282], [14.703, 8.932, 7.141], [3.509, 3.103, 13.335], [7.16, 14.481, 2.661], [1.685, 10.476, 6.247], [1.282, 2.4, 8.406], [2.356, 3.669, 5.107], [0.856, 13.838, 9.962], [8.955, 5.463, 8.852], [11.057, 5.706, 4.476], [14.652, 2.462, 12.43], [8.951, 8.51, 5.898], [11.888, 11.611, 8.336], [0.506, 4.889, 10.739], [0.07, 9.576, 9.946], [15.039, 7.032, 3.127], [3.005, 1.343, 2.168], [7.303, 4.754, 5.404], [7.26, 4.801, 12.74], [5.041, 3.903, 9.191], [6.996, 5.903, 2.083], [10.094, 1.922, 13.768], [4.548, 12.498, 7.329], [4.881, 1.229, 6.139], [1.384, 14.473, 5.344], [3.505, 7.038, 11.335], [12.244, 2.227, 0.333], [6.767, 0.692, 14.283], [12.985, 0.14, 7.031], [9.943, 12.282, 0.322], [13.918, 0.389, 14.322], [3.801, 7.444, 4.249]]}}, "run_times": ["melt and quench on a learned NEP in LAMMPS, and an anneal on PET-MAD-S 1.6, 6 runs (97 to 103 atoms): 889 to 1,090 s each on 4 vCPUs (AMD EPYC, Intel Xeon).", "r²SCAN+rVV10 relaxation in VASP, 6 runs (97 to 103 atoms): 939 to 6,195 s each on 16 vCPUs (AMD EPYC).", "a step, with no result, 4 runs: 102 to 154 s each on 16 vCPUs (AMD EPYC, Intel Xeon).", "r²SCAN+rVV10 elastic constants in VASP, 6 runs (97 to 103 atoms): 1,622 to 3,150 s each on 16 vCPUs (AMD EPYC).", "HSE06 levels in VASP, 4 runs (97 to 103 atoms): 247 to 557 s each on 16 vCPUs (AMD EPYC).", "r²SCAN optical spectrum in VASP, 4 runs (97 to 103 atoms): 917 to 1,444 s each on 16 vCPUs (AMD EPYC)."]}